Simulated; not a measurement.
{"formula": "Y4GaC2S", "space_group": "P-6m2", "property": "relaxed structure and formation energy", "method": {"name": "r²SCAN", "program": "dft", "known_error": "On alloys and other crystals with few anions or none in our tests, it missed measured formation enthalpies by 0.05 eV per atom and volumes by 1.5% on average. Its competing phases and elements may have used any of our builds. Put on one zero, their energies agreed within 0.13 meV per atom in nine of ten, but about one magnetic run in fifty ended in another state."}, "notes": ["A learned potential took the relaxation's first steps, and DFT finished it. No distortion of lower symmetry was looked for, except any that an order of spins or orbitals brings, so the crystal may be unstable against one.", "The hull is built from a list of measured and predicted phases of these elements, in the same method. Most of those were relaxed by a learned potential and then loosely by DFT, which in a few left the potential's cell as it was.", "In our tests the cohesive energies of 22 transition metals missed by 0.4 eV per atom on average, and a compound carries its elements' errors in proportion.", "The states at the Fermi level are averaged over about 0.1 eV.", "A label such as Y1 counts that element's sites, in the structure's order.", "Our list of phases has no other structure of this formula, so none was compared."], "caution": "Some of these results are doubtful; see the notes after them.", "values": {"formation_energy_eV_per_atom": -0.971, "energy_above_hull_meV_per_atom": 112, "cohesive_energy_eV_per_atom": 5.66, "band_gap_eV": 0.0, "states_at_fermi_level_per_eV_per_atom": 0.54, "unenhanced_sommerfeld_coefficient_mJ_per_K2_per_mol_of_atoms": 1.28, "density_g_per_cm3": 4.88, "volume_Å3_per_atom": 20.46, "magnetic_order": "ferromagnetic", "kind_of_order_is_decided_in_this_method": false, "net_moment_μB_per_formula_unit": 0.32, "dimensions_of_bonding": 3, "is_polar": false, "nearest_neighbours_Å": {"Y–C": 2.5, "Y–S": 2.84, "Y–Ga": 3.26}, "neighbours": {"Y1": "3 C at 2.51 Å, 3 S at 2.84 Å and 9 Y (3 at 3.43 and 6 at 3.66 Å) [YC₃S₃ octahedron, angles 80 to 94°]", "Y2": "3 C at 2.50 Å, 3 Ga at 3.26 Å and 9 Y (3 at 3.43 and 6 at 3.66 Å)", "Ga": "6 Y at 3.26 Å", "C": "6 Y (3 at 2.50 and 3 at 2.51 Å)", "S": "6 Y at 2.84 Å"}, "shortest_distances_of_other_pairs_Å": {"Ga–Ga": 3.66}, "lowest_mixture_of_other_formulas": [{"formula": "Y2CS", "space_group": "R-3m", "share_of_atoms": 0.5, "formation_energy_eV_per_atom": -1.54, "structure_is_from": "Alexandria"}, {"formula": "YGa", "space_group": "Cmcm", "share_of_atoms": 0.2, "formation_energy_eV_per_atom": -0.764, "structure_is_from": "the Materials Project"}, {"formula": "Y3C4", "space_group": "P4/mnc", "share_of_atoms": 0.175, "formation_energy_eV_per_atom": -0.475, "structure_is_from": "the Materials Project"}, {"formula": "Y3GaC", "space_group": "Imma", "share_of_atoms": 0.125, "formation_energy_eV_per_atom": -0.612, "structure_is_by_analogy": true}], "energy_above_that_mixture_meV_per_atom": 112}, "structure": {"cell": {"a": 3.656, "c": 14.142}, "sites": [["Y", "2g", 0, 0, 0.3661], ["Y", "2h", "1/3", "2/3", 0.1753], ["Ga", "1a", 0, 0, 0], ["C", "2i", "2/3", "1/3", 0.2702], ["S", "1d", "1/3", "2/3", 0.5]], "relaxed_in": "r²SCAN", "before_relaxation": {"source": "a calculated one from the Open Quantum Materials Database", "space_group": "P-6m2", "cell": {"a": 3.658, "c": 14.173}, "sites": [["Y", "2g", 0, 0, 0.3662], ["Y", "2h", "1/3", "2/3", 0.1754], ["Ga", "1a", 0, 0, 0], ["C", "2i", "2/3", "1/3", 0.2698], ["S", "1d", "1/3", "2/3", 0.5]]}}, "notes_on_the_results": {"notes": ["Through its 3 C and 3 S, Y1 shares a face with 1 Y, edges with 9 Y, and corners with 9 Y (Y–C/S–Y 136 to 180°). Through its 3 C, Y2 shares edges with 3 Y, and corners with 9 Y (Y–C–Y 94 to 180°). That count leaves out Ga.", "The formation energy is relative to hcp Y (ferromagnetic in r²SCAN, unlike the real metal; the moments lower that metal by about 40 meV per Y atom), α-Ga, graphite and orthorhombic S₈.", "The magnetic order is undecided, since a rougher run with opposed spins, which are slight within the atomic spheres, ended near or below parallel spins and wasn't followed up. DFT often gives a metal weak moments that the real one lacks, so this one's may not be real."]}, "run_times": {"relaxation_and_ground_state": ["The learned potential PET-MAD, first guess at the structure, which DFT may not use (8 atoms): 10 s on 4 vCPUs (Intel Xeon).", "r²SCAN single point, 9 runs (8 atoms): from 11 s (363 k-points, light settings) to 52 s (784 k-points, spin-polarised) on 4 vCPUs (Intel Xeon), summing to 3.4 min.", "r²SCAN single point, 3 runs (16 atoms, spin-polarised, light settings): from 17 s (242 k-points) to 20 s (216 k-points) on 16 vCPUs, summing to 54 s.", "r²SCAN relaxation (8 atoms, 300 k-points, spin-polarised, 5 steps): 10 s on 16 vCPUs (AMD EPYC).", "r²SCAN relaxation (8 atoms, 300 k-points, 5 steps): 25 s on 4 vCPUs (Intel Xeon).", "r²SCAN single point with band energies (8 atoms, 784 k-points, bands at 125 k-points, spin-polarised): 15 s on 16 vCPUs (AMD EPYC).", "Together these used 37 vCPU-minutes."]}}